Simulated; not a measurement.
{"formula": "Hf3Ni2Pd2P4", "space_group": "Pm", "property": "plasma frequency and Fermi velocity", "method": {"name": "r²SCAN", "program": "The DFT code and BoltzTraP2 26.3.1", "known_error": "In our tests on 28 metals, its plasma frequencies missed the measured ones by 13% in the median and were mostly too high, most of all in the magnets Fe and FeSn, at 1.7 and 2.6 times the measured."}, "notes": ["BoltzTraP2 interpolated the bands from 2413 irreducible k-points. The sums over the Fermi surface are at 300 K, without spin–orbit coupling. The plasma frequency is Drude's, unscreened. All electrons are taken to have one mean free path λ, which isn't calculated. Correlations that make electrons heavier are left out."], "caution": "Some of these results are doubtful; see the notes after them.", "structure": {"cell": {"a": 6.396, "b": 3.731, "c": 7.146, "beta": 91.21}, "sites": [["Hf", "1a", 0, 0, 0], ["Hf", "1a", 0.4935, 0, 0.8499], ["Hf", "1b", 0.5526, 0.5, 0.4721], ["Ni", "1a", 0.3915, 0, 0.2189], ["Ni", "1b", 0.6514, 0.5, 0.1053], ["Pd", "1a", 0.8809, 0, 0.5921], ["Pd", "1b", 0.1783, 0.5, 0.7225], ["P", "1a", 0.274, 0, 0.5192], ["P", "1a", 0.7602, 0, 0.2723], ["P", "1b", 0.2865, 0.5, 0.0628], ["P", "1b", 0.7787, 0.5, 0.8045]], "relaxed_in": "r²SCAN", "starting_structure": "a calculated one from the Open Quantum Materials Database"}, "values": {"plasma_frequency_eV": 1.06, "rms_fermi_velocity_1e5_m_per_s": 2.3, "resistivity_times_mean_free_path_1e-16_ohm_m2": 117, "lowest_plasma_frequency_eV": 0.82, "highest_plasma_frequency_eV": 1.23, "resistivity_times_mean_free_path_along_best_axis_1e-16_ohm_m2": 94.6, "resistivity_times_mean_free_path_along_worst_axis_1e-16_ohm_m2": 186}, "ground_state": {"method": "r²SCAN", "program": "dft", "energy_above_hull_meV_per_atom": 34, "magnetic_order": "none"}, "notes_on_the_results": {"notes": ["The plasma frequency is 1.23 eV at 17° from [10−1], 1.10 along b and 0.82 at 11° from [101], with a root mean square of 1.06. On their own k-mesh, these sums have 0.13 states per eV and atom at the Fermi level.", "The resistivity times λ is 94.6 × 10⁻¹⁶ Ω m² along b, 102 at 14° from [10−1] and 186 at 8° from [101], with a harmonic mean of 117.", "In this method it has few carriers, whose number rests on a slight overlap of the bands, so these figures are only rough."]}, "run_times": {"this_property": ["r²SCAN single point with band energies, 8 runs (11 atoms, 252 k-points): from 22 s (bands at 130 k-points) to 67 s (bands at 1,207 k-points) on 16 vCPUs (AMD EPYC), summing to 5.7 min.", "BoltzTraP2, band interpolation and Boltzmann transport, 4 runs (11 atoms, 4 bands): from 3 s (130 irreducible k-points) to 32 s (2,413 irreducible k-points) on 4 vCPUs (AMD EPYC), summing to 46 s.", "Together these used 93 vCPU-minutes."]}}